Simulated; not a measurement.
{"formula": "Fe2P2O7", "space_group": "C2/m", "property": "magnetic ordering temperature, exchange couplings and magnons", "method": {"name": "r²SCAN+U (U = 2.5 eV on Fe) fit to collinear orders' energies, with a classical Monte Carlo", "program": "The DFT code and UppASD 6.0.2", "known_error": "On oxides and fluorides with a U it was mostly too low, and came within a quarter of the measured ordering temperature for 7 of 9 in our first test but only 1 of 11 in a second, where it gave 0.1 to 2 times the measured one, and it was far too high for a ferromagnetic iodide."}, "notes": ["These values belong to the calculated collinear order, which may well not be the real one, and another order would have others.", "The couplings are from the energies of collinear orders, with the relaxed crystal held. 20 runs were made, in cells of up to 22 atoms. The k-meshes have 36 to 80 points.", "The model leaves out anisotropy, which can hold a collinear order against a small gain.", "The Curie–Weiss temperature is much rougher than an ordering temperature, and can have the wrong sign where couplings compete.", "A coupling's neighbours are the number of such pairs that an atom of its first site has, on average.", "With the same couplings, quantum spins S would have mean-field and Curie–Weiss temperatures (S + 1)/S times as large as these classical ones.", "With a U the couplings and magnons may still be too strong. Classical spins order too low, which can hide that in the temperature.", "The remaining notes are on the crystal's structure and ground state.", "A measured crystal that otherwise matches it is reported with a distortion to a lower symmetry, which the calculated one lacks.", "In our tests on oxides, the gap in r²SCAN with a U missed measured ones by 0.5 eV on average, and was about as often too wide as too narrow.", "r²SCAN+U can choose the wrong magnetic order, or give one to a crystal that really has none."], "caution": "Some of these results are doubtful; see the notes after them.", "values": {"neel_temperature_K": null, "mean_field_temperature_K": null, "curie_weiss_temperature_K": -2.8, "model_keeps_the_order": false, "magnon_bandwidth_meV": null, "mean_spins_with_what_they_induce_μB": {"Fe": 4.0}, "chief_couplings": [{"pair": "Fe–Fe", "distance_Å": 3.3, "neighbours": 1, "spins": "parallel", "J_meV": 1.72}, {"pair": "Fe–Fe", "distance_Å": 3.45, "neighbours": 2, "spins": "half opposed", "J_meV": 0.38}, {"pair": "Fe–Fe", "distance_Å": 4.45, "neighbours": 2, "spins": "opposed", "J_meV": -0.11}, {"pair": "Fe–Fe", "distance_Å": 4.96, "neighbours": 2, "spins": "half opposed", "J_meV": -0.03}, {"pair": "Fe–Fe", "distance_Å": 5.26, "neighbours": 1, "spins": "opposed", "J_meV": -1.32}, {"pair": "Fe–Fe", "distance_Å": 5.41, "neighbours": 4, "spins": "half opposed", "J_meV": 0.03}, {"pair": "Fe–Fe", "distance_Å": 5.54, "neighbours": 2, "spins": "opposed", "J_meV": 0.02}, {"pair": "Fe–Fe", "distance_Å": 6.48, "neighbours": 4, "spins": "half opposed", "J_meV": -0.41}, {"pair": "Fe–Fe", "distance_Å": 6.62, "neighbours": 2, "spins": "opposed", "J_meV": -0.01}, {"pair": "Fe–Fe", "distance_Å": 6.89, "neighbours": 2, "spins": "parallel", "J_meV": -0.04}]}, "structure": {"cell": {"a": 6.621, "b": 8.561, "c": 4.449, "beta": 103.97}, "sites": [["Fe", "4g", 0, 0.3075, 0], ["P", "4i", 0.2153, 0, 0.4067], ["O", "2c", 0, 0, 0.5], ["O", "4i", 0.3769, 0, 0.7149], ["O", "8j", 0.2219, 0.1477, 0.2184]], "relaxed_in": "r²SCAN+U (U = 2.5 eV on Fe)", "starting_structure": "a guess, made by putting other elements into another crystal's structure, and relaxing or resizing it with learned potentials"}, "ground_state": {"method": "r²SCAN+U", "program": "dft", "energy_above_hull_meV_per_atom": 8, "magnetic_order": "antiferromagnetic"}, "notes_on_the_results": {"notes": ["They are fitted to E = −Σ J e·e over pairs of unit vectors, so a positive J favours parallel spins. There are 11 couplings, out to 7.0 Å, which take in those of longer bonds. Of the couplings, 1 is too small to tell from none, and taken as none. The fit has no separate term for one bond within that reach, at 6.23 Å, so its coupling is either missing or taken in by others. The fit misses the energies by 0.00 meV per spin, where those energies span 3.3 meV per spin.", "All of one atom's couplings add up to: Fe +3.17 meV. In such a sum each counts as positive where it favours this order. In the model, parallel spins lie 1.9 meV per spin above this order, with the structure held.", "Cooled in UppASD, the model ends in a spiral or canted state, 0.32 meV per spin below this order. That gain is 16.9% of the cooled state's energy. In that state the Fe–Fe pairs at 5.26 Å that are opposed in this order have a mean cosine of −0.53, and the Fe–Fe pairs at 6.48 Å that are parallel in this order have a mean cosine of −0.50.", "In a classical Monte Carlo (UppASD) the cooled state orders at 6.4 K, against 15 K in mean field. Since that state isn't the collinear order that was calculated, neither of its temperatures is given as a value.", "The remaining notes are on the crystal's structure and ground state.", "The crystal lies 8 meV per atom above another structure of this formula, a measured one (COD 4000291) in space group P2_1/c."]}, "run_times": {"this_property": ["r²SCAN+U single point, 7 runs (22 atoms, spin-polarised): from 5 s to 22 s (both of those: 48 k-points) on 16 vCPUs, summing to 92 s.", "r²SCAN+U single point, 13 runs (spin-polarised): from 14 s (11 atoms, 80 k-points) to 83 s (22 atoms, 36 k-points) on 4 vCPUs (Intel Xeon), summing to 7.2 min.", "UppASD, classical Heisenberg Monte Carlo temperature scan with the model's ground state (4 spins and 44 couplings per cell, supercells of some thousands of spins): 90 s on 16 vCPUs (AMD EPYC).", "Together these used 78 vCPU-minutes."]}}